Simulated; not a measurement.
{"formula": "ScHfCoCu", "space_group": "F-43m", "property": "magnetic ordering temperature, exchange couplings and magnons", "method": {"name": "r²SCAN linear response, with a classical Monte Carlo", "program": "The DFT code and UppASD 6.0.2"}, "notes": ["The spins are turned slightly, with all the electrons free to relax, and the energy is mapped on E = −Σ J e·e over pairs of unit vectors, so a positive J favours parallel spins.", "The Curie–Weiss temperature is much rougher than an ordering temperature, and can have the wrong sign where couplings compete.", "A coupling's neighbours are the number of such pairs that an atom of its first site has, on average.", "The values leave out spin–orbit coupling.", "The remaining notes are on the crystal's structure and ground state.", "r²SCAN puts the magnetic metals Cr, Fe and Co too low in energy beside many of their compounds, so one that has been made can seem unstable, most of all where that element is among its competing phases.", "r²SCAN can give a metal moments that are too large, or that the real one lacks, and can choose the wrong order."], "caution": "Some of these results are doubtful; see the notes after them.", "structure": {"cell": {"a": 6.378}, "sites": [["Sc", "4a", 0, 0, 0], ["Hf", "4b", 0.5, 0.5, 0.5], ["Co", "4c", 0.25, 0.25, 0.25], ["Cu", "4d", 0.75, 0.75, 0.75]], "relaxed_in": "r²SCAN", "starting_structure": "a calculated one from the Alexandria database"}, "values": {"curie_temperature_K": 283, "mean_field_temperature_K": 341, "curie_weiss_temperature_K": 341, "model_keeps_the_order": true, "magnon_bandwidth_meV": 175, "mean_spins_by_hirshfeld_partitioning_μB": {"Co": 1.26}, "chief_couplings": [{"pair": "Co–Co", "distance_Å": 4.51, "neighbours": 12, "J_meV": 6.19}, {"pair": "Co–Co", "distance_Å": 6.38, "neighbours": 6, "J_meV": 1.17}, {"pair": "Co–Co", "distance_Å": 7.81, "neighbours": 24, "J_meV": 0.74}, {"pair": "Co–Co", "distance_Å": 9.02, "neighbours": 12, "J_meV": -0.49}, {"pair": "Co–Co", "distance_Å": 10.08, "neighbours": 24, "J_meV": -0.39}, {"pair": "Co–Co", "distance_Å": 11.05, "neighbours": 8, "J_meV": 0.41}]}, "ground_state": {"method": "r²SCAN", "program": "dft", "energy_above_hull_meV_per_atom": 90, "magnetic_order": "ferromagnetic"}, "notes_on_the_results": {"notes": ["In this calculation it is a metal. The moments on Sc (0.30 μB), Hf (0.36 μB) and Cu (0.12 μB) count as induced, and not as spins. Induced moments are by Hirshfeld's partitioning. The spins of Co are given the atoms' own moments, by Hirshfeld's partitioning, since the DFT code's figure for the moment that turns with each is much smaller, or of the other sign. The magnons depend on that choice, and are rough.", "All of one atom's couplings add up to: Co +88.2 meV. The model fades them out between 12 and 24 Å, and each sum is of the faded ones, though the chief couplings are given whole.", "In the model this order is stable against every small turn, so no spiral, canting or other order lies lower.", "The magnons are from linear spin-wave theory without anisotropy, and the stiffness D of ħω = Dq² is 1500 meV Å². That is an exchange stiffness A of 4.5 pJ/m. The stiffness is for the crystal's own net moment, which is 0.39 times the sum of the model's spins. With the two so far apart, neither stiffness is given as a value. The higher magnons would be broadened by the electrons' spin flips.", "The response is on a k-mesh of 1,331 points, with a smearing of 0.1 eV.", "A metal's distant couplings converge slowly. In our test on 142 metals of up to 16 atoms, by the force theorem, a k-mesh 1.5 times as fine, with the couplings faded out by 36 Å, changed the mean-field temperature by a median 1%. It changed those stiffnesses and magnon speeds that we would give as values by a median 3%, and one in ten by over 14%, and it reversed the order's stability against small turns in 9 of the metals."]}, "run_times": {"this_property": ["r²SCAN single point (4 atoms, 6×6×6 k-mesh, spin-polarised, light settings): 8 s on 4 vCPUs (AMD EPYC).", "r²SCAN single point with exchange couplings (4 atoms, 11×11×11 k-mesh, spin-polarised): 3.9 min on 8 vCPUs (Intel Xeon).", "UppASD, classical Heisenberg Monte Carlo temperature scan with the model's ground state and spin waves (1 spin and 467 couplings per cell, supercells of some thousands of spins): 6.8 min on 2 vCPUs (Intel Xeon).", "Together these used 45 vCPU-minutes."]}}